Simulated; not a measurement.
{"formula": "Cs4Pu3O10", "space_group": "Amm2", "property": "band gap", "method": {"name": "HSE06, without phonons or spin–orbit coupling", "program": "dft", "known_error": "We have no test on such magnets, and in our tests on four magnetic dioxides of actinides HSE06 missed the measured gap by 0.3 eV on average."}, "notes": ["The least direct gap is taken within one spin.", "HSE06's band edges were sought on its k-mesh, at points where the ground state's bands lie at or near their edges, and where its own levels pointed to a narrower gap. So a place that symmetry doesn't fix is usually taken from those bands, and is only rough.", "HSE06 with spin–orbit coupling isn't set up here for magnets.", "Spin–orbit coupling, which is left out, splits a partly filled f shell, and may change this gap markedly.", "Coordinates of k are in the reciprocal axes of the conventional cell.", "The remaining notes are on the crystal's structure and ground state.", "A partly filled 5f shell has several states in r²SCAN, and a calculation can end in one that is up to 0.1 eV per atom above the lowest, with another gap and another ranking of the magnetic orders. An order of the 5f electrons can distort a crystal far more here than it really does: in our tests it strained a cubic one by 3.5%.", "r²SCAN puts the filled 5f levels of plutonium too high and the empty ones too low, so the real gap may be much wider than r²SCAN's, as it was by 1.5 to 2 eV in our tests of three dioxides.", "The ground state's band edges weren't searched for again with spin–orbit coupling, so its gap with that may be too wide. The ground state's two gaps alone don't show whether spin–orbit coupling has inverted the bands.", "r²SCAN can choose the wrong magnetic order, or give one to a crystal that really has none."], "caution": "The crystal's structure or ground state is in some doubt; see the notes after the results.", "values": {"band_gap_eV": 1.77, "gap_type": "indirect", "valence_top_at": "near k = (0.25, 0, 0)", "conduction_bottom_at": "zone-boundary point k = (0, 0.5, 0.5)", "least_direct_gap_eV": 1.84, "least_direct_gap_at": "zone-boundary point k = (0.5, 0, 1)", "band_gap_with_spin_orbit_eV": null}, "structure": {"cell": {"a": 6.201, "b": 6.208, "c": 32.685}, "sites": [["Cs", "2a", 0, 0, 0], ["Cs", "2a", 0, 0, 0.1367], ["Cs", "2a", 0, 0, 0.2741], ["Cs", "2a", 0, 0, 0.4123], ["Cs", "2b", 0.5, 0, 0.4995], ["Cs", "2b", 0.5, 0, 0.6366], ["Cs", "2b", 0.5, 0, 0.7742], ["Cs", "2b", 0.5, 0, 0.9136], ["Pu", "2a", 0, 0, 0.5707], ["Pu", "2a", 0, 0, 0.7054], ["Pu", "2a", 0, 0, 0.8405], ["Pu", "2b", 0.5, 0, 0.069], ["Pu", "2b", 0.5, 0, 0.2049], ["Pu", "2b", 0.5, 0, 0.3411], ["O", "2a", 0, 0, 0.5134], ["O", "2a", 0, 0, 0.6297], ["O", "2a", 0, 0, 0.7823], ["O", "2a", 0, 0, 0.8975], ["O", "2b", 0.5, 0, 0.0076], ["O", "2b", 0.5, 0, 0.1425], ["O", "2b", 0.5, 0, 0.2793], ["O", "2b", 0.5, 0, 0.3998], ["O", "8f", 0.2355, 0.2359, 0.7063], ["O", "8f", 0.2653, 0.2342, 0.3423], ["O", "8f", 0.265, 0.236, 0.0691]], "relaxed_in": "r²SCAN", "starting_structure": "a guess, made by putting other elements into a known structure and scaling its cell"}, "ground_state": {"method": "r²SCAN", "program": "dft", "energy_above_hull_meV_per_atom": 72, "band_gap_eV": 0.34, "band_gap_with_spin_orbit_eV": 0.13, "magnetic_order": "ferromagnetic", "kind_of_order_is_decided_in_this_method": false}, "notes_on_the_results": {"notes": ["Both edges belong to the majority spin.", "The remaining notes are on the crystal's structure and ground state.", "The crystal's relaxation began in space group I4/mmm with 17 atoms in the primitive cell, and didn't keep that symmetry.", "The ground state's moments on plutonium are the spins alone, without the orbital moments that spin–orbit coupling brings. The real moments on plutonium, and their order, may be quite different, or they may vanish.", "The magnetic order is undecided, since an order that lay near or below parallel spins in rougher runs has no final run on this structure."]}, "run_times": {"this_property": ["HSE06 single point with band energies, 3 runs (34 atoms, 20 k-points, spin-polarised): from 28 min to 4.8 h (both of those: bands at 4 k-points) on 32 vCPUs (Intel Xeon), summing to 6.0 h.", "PBEsol+U single point, 2 runs (34 atoms, 9 k-points, spin-polarised): 3.8 to 17 min each on 4 vCPUs (Intel Xeon).", "PBEsol+U search for the lowest filling of the orbitals (34 atoms, 9 k-points, spin-polarised, light settings): 22 min on 16 vCPUs (Intel Xeon).", "HSE06 single point with band energies, with its SCF unconverged (34 atoms, 20 k-points, bands at 4 k-points, spin-polarised): 6.1 min on 32 vCPUs (Intel Xeon).", "Together these used 203 vCPU-hours."]}}